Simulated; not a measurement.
{"formula": "TaCo4B2", "space_group": "Cmmm", "property": "magnetocrystalline anisotropy and orbital moments", "method": {"name": "r²SCAN with spin–orbit coupling, in the projected form, by second variation, summed by tetrahedra", "program": "dft", "known_error": "On 20 ferromagnetic metals in our tests, given their measured structures and orders, it had the measured easy direction for 16 and the anisotropy constant within a factor of two for 10, but another order can reverse its sign. r²SCAN has no unique form for spins that can tilt. On 60 random magnets with small cells, in the DFT code but with smearing, older PAW data and coarser k-meshes, the spin–orbit part in its multicollinear form, which we trust less, differed from the projected form's by a median of 21%, and had the other sign for 6. In the projected form, second variation came within 10% of self-consistent runs for 56 of the 58 of those that had both."}, "notes": ["The anisotropy field is 2K/M, the magnetic hardness is √(K/μ₀M²), and the bound on the energy product is for a coercivity as large as that field.", "With so heavy an element, second variation can be a third off a self-consistent result.", "The anisotropy is for 0 K, and includes the dipolar energy. We haven't tested the orbital moments against measurements.", "An element's sites are numbered as they come in the structure.", "The remaining notes are on the crystal's structure and ground state.", "r²SCAN puts the magnetic metals Cr, Fe and Co too low in energy beside many of their compounds, so one that has been made can seem unstable, most of all where that element is among its competing phases.", "r²SCAN can give a metal moments that are too large, or that the real one lacks, and can choose the wrong order."], "structure": {"cell": {"a": 3.363, "b": 12.197, "c": 3.367}, "sites": [["Ta", "2a", 0, 0, 0], ["Co", "4i", 0, 0.3201, 0], ["Co", "4j", 0, 0.1766, 0.5], ["B", "4j", 0, 0.4285, 0.5]], "relaxed_in": "r²SCAN", "starting_structure": "a calculated one from the Alexandria database"}, "values": {"anisotropy_constant_MJ_per_m3": 0.28, "anisotropy_energy_meV_per_magnetic_atom": 0.031, "easy_axis": "b", "hard_axis": "c", "direction_is_clear_of_the_k_point_error": true, "anisotropy_field_T": 0.77, "magnetic_hardness_parameter": 0.64, "bound_on_the_energy_product_kJ_per_m3": 172, "spin_magnetisation_T": 0.93, "orbital_moments_μB": {"spins along b": {"Ta": -0.024, "Co1": 0.065, "Co2": 0.058, "B": 0.006}, "spins along a": {"Ta": -0.014, "Co1": 0.062, "Co2": 0.071, "B": -0.001}}}, "ground_state": {"method": "r²SCAN", "program": "dft", "energy_above_hull_meV_per_atom": 91, "magnetic_order": "ferromagnetic"}, "notes_on_the_results": {"notes": ["Spin–orbit coupling is added to the collinear state by second variation. In r²SCAN the spin moments within atomic spheres are Ta 0.03, Co1 1.57, Co2 1.40, B −0.05 μB.", "The easiest direction is b. Spins along a cost 0.0306 meV per magnetic atom more, and along c, the hardest, 0.0611. The barrier between the first two is K = 0.284 MJ/m³, to within about 0.062 from the k-points and how they are summed.", "In meV per magnetic atom, the energy along a less that along b is made of +0.044 from spin–orbit coupling in second variation with smearing, +0.008 from removing the smearing and −0.021 from the dipolar fields between the atoms (without a sample's shape). Half the change in each element's spin–orbit energy is Ta −0.027, Co +0.065, B +0.001. That splits what two elements cause together equally between them, and would add up to the first part if second order were exact.", "Orbital moments are means over a site's atoms, projected on orthogonalised (Löwdin) atomic orbitals, in second variation, and positive where parallel to the atom's spin.", "The dipolar part is summed over the spin density of the run without spin–orbit coupling. It leaves out each atom's field on itself, taking an atom to be all the points that lie nearest to it. With touching spheres as the atoms, it would be −0.022 meV per magnetic atom, in place of −0.021.", "In its projected form, r²SCAN sees the spin density only along the direction that is being tested, so a tilt of the spins away from that direction has no exchange field.", "The finest k-mesh has 4,608 points. The directions' energies are summed on it by tetrahedra, which have no smearing but converge more slowly with the k-mesh. The density, the spin and orbital moments and the elements' shares have a Gaussian smearing of 0.1 eV. The PAW data and the cutoff, of 561 eV, are the defaults of the DFT code."]}, "run_times": {"this_property": ["r²SCAN single point (7 atoms, 576 k-points, spin-polarised): 32 s on 4 vCPUs (Intel Xeon).", "NumPy and SciPy, dipolar sum over the spin density: 4 s on 4 vCPUs (Intel Xeon).", "r²SCAN single point with force-theorem magnetic anisotropy, continued from the converged state (7 atoms, 576 k-points, 4,608-point k-mesh for the non-self-consistent bands, spin-polarised): 5.5 min on 4 vCPUs (Intel Xeon).", "Together these used 24 vCPU-minutes."]}}